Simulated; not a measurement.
{"formula": "Cu2Cr3SbS8", "space_group": "R-3m", "property": "Mössbauer parameters", "of": {"nucleus": "121Sb"}, "method": {"name": "r²SCAN", "program": "dft", "known_error": "In our tests its isomer shifts missed 16 measured ones by 0.5 mm/s on average, and its quadrupole couplings missed 83 measured ones of various elements, three of them Sb's, by 10% in the median."}, "notes": ["The parameters are for atoms at rest. Velocities are for the γ ray of 37.13 keV. The coupling is eQVzz, for the ground level's tabulated quadrupole moment Q of −543 mb (Stone, IAEA, INDC(NDS)-0833, 2021).", "The hyperfine field rests on the calculated magnetic order, leaves out its orbital and dipolar parts, and isn't given as a value. At Sb in Pd₂MnSb it was 15% too large (Phys. Rev. C 13, OSTI 7362589).", "The isomer shift is against InSb, from the density at the nucleus by a straight line that is fitted to the measured shifts of 16 sites. In our tests that line put InSb itself at +0.47 mm/s, and not at zero. How well it ranks similar crystals hasn't been tested.", "Spin–orbit coupling is left out, which can move the gradients at and beside Sb. In our tests it moved some heavy elements' by next to nothing, and Bi's in Bi₂Se₃ by over half.", "The gradients are those of the magnetic state, whose order, uneven filling of the orbitals or slight distortion can give a site a gradient or an asymmetry that the structure's symmetry forbids.", "The remaining notes are on the crystal's structure and ground state.", "r²SCAN can give a metal moments that are too large, or that the real one lacks, and can choose the wrong order."], "caution": "The crystal's structure or ground state is in some doubt; see the notes after the results.", "structure": {"cell": {"a": 7.051, "c": 17.534}, "sites": [["Cu", "6c", 0, 0, 0.3702], ["Cr", "9d", 0.5, 0, 0.5], ["Sb", "3a", 0, 0, 0], ["S", "6c", 0, 0, 0.2406], ["S", "18h", 0.162, 0.838, 0.0898]], "relaxed_in": "r²SCAN", "starting_structure": "a calculated one from the Materials Project"}, "values": {"sites": {"Sb": {"isomer_shift_mm_per_s": 0.2, "quadrupole_coupling_mm_per_s": -0.12, "Vzz_1e21_V_per_m2": 0.28, "asymmetry": 0, "Vzz_axis": "along c", "contact_hyperfine_field_T": null}}}, "ground_state": {"method": "r²SCAN", "program": "dft", "energy_above_hull_meV_per_atom": 0, "magnetic_order": "antiferromagnetic"}, "notes_on_the_results": {"notes": ["At Sb the calculation gives a contact hyperfine field of zero.", "By Löwdin's projections, Sb's valence shell holds 1.50 s and 2.40 p electrons, of which the p orbital along the axis of Vzz holds 0.80 electrons, and the two across it 0.80 each on average. These counts move charge from anions to cations, so they compare only between sites with like neighbours, and to about 0.03 electron. In our tests an imbalance of under 0.2 electron followed the gradient poorly. In a few test crystals an s electron was worth about −19 mm/s of shift, and a p electron +1.", "The remaining notes are on the crystal's structure and ground state.", "The ground state's bands, in r²SCAN, touch or overlap only slightly, and that functional can close a real gap."]}, "run_times": {"this_property": ["r²SCAN single point with electric field gradients, 2 runs (28 atoms, spin-polarised): 26 s (108 k-points) and 49 s (242 k-points) on 16 vCPUs (AMD EPYC).", "r²SCAN single point (28 atoms, 196 k-points, spin-polarised): 54 s on 16 vCPUs (AMD EPYC).", "Together these used 34 vCPU-minutes."]}}